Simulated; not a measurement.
{"material": "amorphous SiO₂/largely crystalline HfO₂ with an oxide layer of 75% Tc and 25% Be", "family": "dipole layers between amorphous silica and largely crystalline hafnia", "design": {"dopant": "Be", "codopant": "Tc", "share": 75}, "added_cations_1e14_per_cm2": {"Be": 1.81, "Tc": 5.44}, "method": "Learned potentials made this structure. NEP89 quenched the two films, and PET-MAD relaxed them, and then, with every mass set to 25 u, melted the middle of the stack at 5000 K, held it at 3200 K for 4.5 ps, cooled it to 1400 K in 9 ps and then to 100 K, and relaxed it. r²SCAN at 500 eV (PAW, Γ point, dipole correction) then relaxed it for up to 12 steps, towards 0.12 eV/Å. Atoms tagged 0 stayed where the potentials put them, and those tagged 2 moved as one body. The undoped stacks' and crystalline oxides' values were calculated beforehand in the DFT code, with the same PAW files. A threshold shift is the vacuum step of a blank, which is the same stack with a layer of HfO₂, less this stack's. In trials with Tc alone, no chain of bonds joined the silica to the hafnia in 8 of 11 cells. The shift of such a cell is that of two separate faces with the oxide between them, and not of a bonded gate stack.", "check_against_measurements": "This method missed its check: for six elements, differences between mean shifts were 0.32 V off, where 0.25 was allowed and predicting no change gives 0.44. That supports a large change's direction, and not its size. The other quantities are unchecked. No measured shift was compared for Be. No measured shift was compared for Tc.", "limits": "There is no silicon channel, gate metal or fixed charge, and the layer was put at the interface by hand. The potentials have no explicit long-range electrostatics. PET-MAD's energies favour large dipoles more than r²SCAN's do, so it probably exaggerates differences between layers. The slab's free faces can set its gap. The melt's height is fixed by an assumed volume for each oxide, which the added thickness mostly repeats.", "note": "This is one small glass. Its step scatters from glass to glass by 0.6 to 1.2 V, depending on the layer, so only the mean of many is a prediction. A state's shares are as the DFT code divides it among the atoms, and another division would give other shares.", "zero_of_the_shifts": "The blank only adds HfO₂ to HfO₂, which should shift nothing, yet its vacuum step lies 0.26 ± 0.05 V from that of the stack with no layer, for an unknown cause. So the zero of these shifts is unsure by about that much, and those from the blank were mostly more negative than the measured ones.", "left_out_of_the_mean_because": "the gap was under 0.2 eV", "r2SCAN": {"vacuum_step_hafnia_less_silica_eV": 0.913, "slab_gap_eV": 0.017, "highest_filled_state_shares": {"Si": 0.0, "O": 0.93, "Hf": 0.06, "Tc": 0.01, "Be": 0.01}, "lowest_empty_state_shares": {"Si": 0.01, "O": 0.47, "Hf": 0.0, "Tc": 0.51, "Be": 0.0}, "threshold_shift_V": -2.83, "largest_force_left_eV_per_angstrom": 0.09, "dopants": {"Be": {"effective_coordination_number": 2.99, "oxygen_bond_angstrom": 1.553, "share_of_its_oxygens_on_Si": 0.33, "share_of_its_oxygens_on_Hf": 0.67}, "Tc": {"effective_coordination_number": 3.81, "oxygen_bond_angstrom": 1.714, "share_of_its_oxygens_on_Si": 0.17, "share_of_its_oxygens_on_Hf": 0.25}}, "Si_O_Si_bridges": 45, "oxygens_on_one_Si": 6, "O_O_bonds": 0}, "structure_from_the_learned_potentials": {"cell_angstrom": [10.5, 10.5, 31.0], "elements": "Si Si O O Si O Si O O O O O Si O O O Si O O O O Si O O Si O O O O O Si O O O O O O Si O O Si O O O Si O O O O O O Si O Si O O O Si O Si Si O Si Si Si Si Si O Si O Si O O O O Hf O Hf O O Hf O O Hf Hf Hf O Hf Hf O Hf O O O O O O O O Hf Hf O O O Hf Hf O Hf O O O O O Hf O O Hf Hf O O O Hf O O O O O Hf O O O Hf Hf O O O O Hf Hf Hf O O O O Tc O O Tc O O O O Tc O Be Tc Tc O O Be O O O Tc O O O O O O O O O O O", "tags": "1110110010101001010011110011100110001110111001110010000001111010000001102221222211111211211112222121222122122211211222111121112111222122112121211111111111111111111111111111111", "positions_angstrom": [[0.424, 7.057, 11.005], [10.212, 4.376, 11.367], [7.754, 1.287, 9.428], [8.092, 8.083, 7.669], [0.202, 2.865, 8.995], [8.376, 10.284, 11.376], [3.524, 4.917, 7.695], [3.116, 3.634, 6.75], [2.21, 9.798, 10.323], [4.098, 6.416, 5.203], [3.802, 10.021, 13.207], [0.769, 2.7, 5.774], [0.742, 9.871, 10.946], [2.774, 8.664, 6.173], [2.64, 6.227, 7.336], [6.207, 0.46, 12.687], [5.498, 5.743, 5.835], [9.699, 7.292, 9.96], [1.29, 6.825, 5.247], [4.812, 10.078, 5.767], [4.722, 10.024, 10.674], [3.441, 6.422, 10.182], [0.082, 5.828, 11.985], [5.204, 2.171, 9.149], [6.309, 0.128, 5.961], [5.06, 5.32, 7.342], [5.704, 8.368, 12.457], [4.378, 6.263, 11.497], [3.622, 4.914, 9.357], [6.863, 2.955, 7.404], [2.055, 2.389, 6.73], [3.919, 7.813, 9.462], [1.872, 6.646, 10.39], [10.346, 6.828, 7.588], [1.585, 2.335, 8.288], [8.13, 5.674, 8.682], [0.543, 0.577, 12.027], [7.82, 0.441, 12.754], [8.311, 10.21, 14.121], [6.619, 6.899, 5.779], [10.266, 1.784, 12.848], [0.493, 4.175, 9.92], [7.036, 6.582, 11.024], [3.594, 10.123, 8.202], [2.75, 7.057, 5.942], [8.634, 4.418, 11.031], [6.223, 4.368, 10.097], [10.007, 1.916, 10.104], [6.418, 1.572, 5.202], [9.166, 7.465, 5.347], [8.626, 1.855, 12.717], [3.431, 10.082, 6.596], [10.021, 4.987, 5.837], [7.791, 7.989, 6.062], [2.642, 0.963, 6.232], [6.151, 4.342, 5.228], [6.517, 0.387, 7.546], [5.822, 6.798, 12.068], [10.17, 10.013, 9.696], [3.618, 9.422, 9.64], [5.119, 9.854, 12.227], [9.66, 3.036, 7.757], [7.521, 5.243, 10.172], [9.029, 7.041, 8.508], [10.364, 6.546, 5.977], [6.956, 3.012, 5.771], [6.589, 1.735, 8.432], [8.534, 3.008, 5.375], [9.867, 3.431, 6.182], [0.231, 3.269, 12.447], [9.015, 0.604, 10.102], [7.341, 9.453, 5.509], [5.99, 7.382, 25.792], [8.383, 9.131, 23.785], [3.183, 0.382, 25.739], [5.513, 3.861, 20.586], [5.662, 2.132, 23.981], [9.8, 0.378, 24.27], [5.99, 0.382, 25.792], [3.133, 9.133, 23.782], [7.633, 8.739, 18.287], [9.738, 2.101, 20.193], [1.014, 8.818, 20.562], [2.902, 2.197, 21.733], [0.105, 4.175, 20.317], [7.134, 9.131, 25.369], [1.023, 5.975, 20.556], [8.193, 2.142, 21.603], [4.548, 7.382, 24.265], [6.673, 2.14, 20.146], [2.757, 9.087, 21.685], [4.133, 9.05, 15.94], [0.124, 4.953, 18.054], [5.662, 5.631, 23.98], [3.132, 2.133, 23.783], [0.741, 0.379, 25.795], [3.132, 5.635, 23.783], [6.632, 9.339, 19.997], [8.431, 3.883, 25.744], [8.045, 5.649, 21.626], [1.886, 5.629, 25.37], [5.99, 3.883, 25.794], [0.411, 9.13, 23.982], [1.768, 7.402, 22.324], [7.135, 5.631, 25.37], [1.886, 2.13, 25.37], [1.059, 0.445, 18.419], [7.135, 2.131, 25.37], [0.74, 3.88, 25.798], [3.181, 3.882, 25.738], [9.53, 7.415, 22.024], [4.243, 7.37, 22.117], [8.382, 2.133, 23.786], [5.376, 7.31, 20.281], [6.943, 7.46, 21.69], [3.182, 7.382, 25.741], [9.798, 7.38, 24.27], [4.549, 3.883, 24.266], [4.238, 0.405, 22.174], [9.541, 3.898, 22.133], [7.001, 3.831, 21.98], [2.739, 5.706, 21.686], [0.41, 5.63, 23.983], [4.824, 0.532, 18.294], [7.26, 10.481, 17.227], [5.23, 1.006, 15.51], [0.41, 2.13, 23.985], [5.412, 0.436, 20.521], [4.277, 3.905, 22.183], [9.032, 9.381, 19.77], [0.742, 7.38, 25.795], [1.887, 9.128, 25.369], [9.798, 3.879, 24.271], [9.024, 5.269, 20.017], [8.432, 7.382, 25.745], [8.432, 0.38, 25.743], [9.638, 9.972, 16.575], [8.076, 9.143, 21.632], [4.55, 0.383, 24.267], [0.104, 0.104, 20.307], [5.661, 9.133, 23.979], [9.541, 0.264, 22.084], [8.382, 5.634, 23.785], [6.5, 5.544, 20.212], [5.882, 1.1, 17.062], [0.116, 2.516, 16.795], [7.115, 5.151, 16.065], [6.253, 6.375, 15.326], [4.162, 2.198, 20.212], [9.024, 7.332, 17.72], [1.633, 3.119, 19.052], [6.981, 7.872, 15.699], [3.037, 9.211, 14.696], [0.551, 8.48, 11.754], [0.538, 7.388, 21.276], [10.34, 6.328, 17.071], [1.42, 2.022, 17.722], [1.625, 10.028, 15.308], [6.157, 7.531, 18.377], [5.125, 3.576, 9.618], [9.945, 5.799, 15.522], [4.683, 6.337, 15.898], [2.593, 7.678, 14.211], [10.021, 10.014, 14.944], [10.299, 8.491, 14.335], [2.794, 1.982, 16.749], [4.038, 5.647, 20.145], [6.166, 6.064, 13.486], [6.291, 2.704, 17.349], [1.78, 0.577, 21.392], [6.99, 0.394, 21.92], [1.735, 3.798, 21.641], [10.495, 1.274, 14.375], [4.113, 9.125, 20.219], [1.241, 7.26, 16.96]]}, "structure_after_r2SCAN": {"cell_angstrom": [10.5, 10.5, 31.0], "elements": "Si Si O O Si O Si O O O O O Si O O O Si O O O O Si O O Si O O O O O Si O O O O O O Si O O Si O O O Si O O O O O O Si O Si O O O Si O Si Si O Si Si Si Si Si O Si O Si O O O O Hf O Hf O O Hf O O Hf Hf Hf O Hf Hf O Hf O O O O O O O O Hf Hf O O O Hf Hf O Hf O O O O O Hf O O Hf Hf O O O Hf O O O O O Hf O O O Hf Hf O O O O Hf Hf Hf O O O O Tc O O Tc O O O O Tc O Be Tc Tc O O Be O O O Tc O O O O O O O O O O O", "tags": "1110110010101001010011110011100110001110111001110010000001111010000001102221222211111211211112222121222122122211211222111121112111222122112121211111111111111111111111111111111", "positions_angstrom": [[0.423, 7.103, 10.991], [10.235, 4.415, 11.351], [7.777, 1.278, 9.404], [8.092, 8.083, 7.669], [0.21, 2.889, 8.993], [8.46, 10.269, 11.338], [3.524, 4.917, 7.695], [3.116, 3.634, 6.75], [2.284, 9.795, 10.353], [4.098, 6.416, 5.203], [3.896, 10.014, 13.188], [0.769, 2.7, 5.774], [0.796, 9.908, 10.918], [2.774, 8.664, 6.173], [2.64, 6.227, 7.336], [6.316, 0.388, 12.674], [5.498, 5.743, 5.835], [9.692, 7.332, 9.947], [1.29, 6.825, 5.247], [4.812, 10.078, 5.767], [4.814, 9.971, 10.652], [3.426, 6.436, 10.151], [0.092, 5.869, 11.961], [5.202, 2.148, 9.154], [6.309, 0.128, 5.961], [5.06, 5.32, 7.342], [5.737, 8.302, 12.466], [4.353, 6.266, 11.46], [3.599, 4.916, 9.346], [6.863, 2.955, 7.404], [2.055, 2.389, 6.73], [3.936, 7.803, 9.411], [1.862, 6.691, 10.35], [10.346, 6.828, 7.588], [1.585, 2.335, 8.288], [8.13, 5.674, 8.682], [0.616, 0.627, 11.98], [7.927, 0.41, 12.736], [8.467, 10.177, 14.08], [6.619, 6.899, 5.779], [10.342, 1.82, 12.825], [0.503, 4.212, 9.892], [7.024, 6.573, 10.982], [3.594, 10.123, 8.202], [2.75, 7.057, 5.942], [8.655, 4.433, 11.024], [6.241, 4.337, 10.091], [10.011, 1.955, 10.098], [6.418, 1.572, 5.202], [9.166, 7.465, 5.347], [8.701, 1.839, 12.683], [3.431, 10.082, 6.596], [10.021, 4.987, 5.837], [7.791, 7.989, 6.062], [2.642, 0.963, 6.232], [6.151, 4.342, 5.228], [6.517, 0.387, 7.546], [5.813, 6.742, 12.039], [10.25, 10.07, 9.644], [3.669, 9.41, 9.638], [5.209, 9.803, 12.214], [9.66, 3.036, 7.757], [7.528, 5.233, 10.168], [9.029, 7.041, 8.508], [10.364, 6.546, 5.977], [6.956, 3.012, 5.771], [6.589, 1.735, 8.432], [8.534, 3.008, 5.375], [9.867, 3.431, 6.182], [0.278, 3.31, 12.411], [9.058, 0.619, 10.075], [7.341, 9.453, 5.509], [5.888, 7.54, 25.89], [8.28, 9.289, 23.883], [3.08, 0.539, 25.838], [5.429, 3.989, 20.688], [5.559, 2.29, 24.079], [9.697, 0.536, 24.368], [5.887, 0.54, 25.89], [3.031, 9.291, 23.881], [7.615, 8.803, 18.437], [9.648, 2.267, 20.297], [0.942, 8.974, 20.674], [2.827, 2.341, 21.835], [0.0, 4.32, 20.414], [7.032, 9.289, 25.468], [0.902, 6.138, 20.669], [8.098, 2.288, 21.703], [4.446, 7.54, 24.364], [6.608, 2.292, 20.22], [2.683, 9.247, 21.779], [4.203, 8.824, 15.864], [0.084, 5.191, 18.094], [5.559, 5.789, 24.078], [3.03, 2.291, 23.881], [0.638, 0.536, 25.894], [3.03, 5.793, 23.881], [6.56, 9.489, 20.08], [8.328, 4.041, 25.842], [7.947, 5.799, 21.741], [1.784, 5.787, 25.468], [5.887, 4.041, 25.892], [0.308, 9.288, 24.08], [1.699, 7.547, 22.424], [7.033, 5.789, 25.469], [1.783, 2.287, 25.468], [0.956, 0.626, 18.525], [7.032, 2.289, 25.469], [0.638, 4.038, 25.896], [3.079, 4.039, 25.836], [9.449, 7.579, 22.122], [4.153, 7.528, 22.201], [8.28, 2.291, 23.884], [5.285, 7.464, 20.378], [6.851, 7.613, 21.782], [3.08, 7.54, 25.84], [9.696, 7.537, 24.369], [4.447, 4.041, 24.364], [4.144, 0.553, 22.254], [9.44, 4.084, 22.202], [6.903, 3.969, 22.081], [2.642, 5.845, 21.79], [0.308, 5.788, 24.082], [4.849, 0.656, 18.349], [7.18, 10.312, 17.106], [5.039, 0.907, 15.543], [0.307, 2.288, 24.083], [5.343, 0.584, 20.612], [4.166, 4.063, 22.267], [8.976, 9.5, 19.881], [0.64, 7.537, 25.893], [1.784, 9.286, 25.467], [9.696, 4.037, 24.369], [8.939, 5.494, 20.095], [8.329, 7.54, 25.843], [8.329, 0.538, 25.841], [9.772, 10.136, 16.566], [7.985, 9.298, 21.749], [4.447, 0.541, 24.365], [0.028, 0.254, 20.426], [5.558, 9.29, 24.078], [9.441, 0.422, 22.168], [8.28, 5.792, 23.883], [6.412, 5.675, 20.315], [5.865, 1.018, 17.016], [-0.075, 2.638, 16.883], [7.242, 4.966, 15.891], [6.247, 6.133, 15.23], [4.078, 2.331, 20.294], [9.032, 7.552, 17.596], [1.516, 3.326, 19.082], [6.873, 7.67, 15.525], [3.127, 9.171, 14.65], [0.55, 8.528, 11.725], [0.443, 7.551, 21.375], [10.358, 6.504, 17.033], [1.266, 2.196, 17.788], [1.767, 10.084, 15.248], [6.149, 7.608, 18.481], [5.136, 3.537, 9.658], [9.985, 5.901, 15.506], [4.712, 5.997, 15.887], [2.56, 7.721, 14.056], [10.154, 10.068, 14.95], [10.444, 8.508, 14.424], [2.615, 2.135, 16.782], [3.945, 5.811, 20.24], [6.107, 5.88, 13.381], [6.487, 2.565, 17.165], [1.686, 0.739, 21.489], [6.89, 0.551, 22.013], [1.641, 3.933, 21.682], [10.616, 1.324, 14.344], [4.039, 9.28, 20.302], [1.279, 7.414, 16.914]]}, "run_times": ["melt and quench of 2 cells with the learned potential PET-MAD, 64 runs (175 atoms): 2,237 to 7,540 s each on 4 vCPUs (AMD EPYC, Intel Xeon).", "r²SCAN relaxation, 126 runs (175 atoms): 213 to 1,659 s each on 16 vCPUs (AMD EPYC, Intel Xeon).", "HSE06 single point, 3 runs (175 atoms): 982 to 1,616 s each on 16 vCPUs (AMD EPYC, Intel Xeon)."]}